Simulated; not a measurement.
{"material": "amorphous Si₀.₅Sr₀.₅O₁.₀₉N₀.₂₇ on GaN", "family": "amorphous insulators on GaN and silicon carbide", "design": {"channel": "GaN", "host": "Si", "guest": "Sr", "share": 0.5, "nitrogen": 0.2}, "what": "one periodic stack of amorphous Si₀.₅Sr₀.₅O₁.₀₉N₀.₂₇ and GaN(0001), with two interfaces", "formula": "Ga120Sr25H18N136O60Si25", "method": "Quenched from the melt with the learned potential PET-MAD, and partly relaxed in r²SCAN with the channel's inner planes held. The barriers use this stack's line-up, HSE06 edges for the channel, and dielectric-dependent PBE0 edges for the vibrating glass. The channel is two mirrored halves, whose backs are capped with hydrogen and face each other across a gap.", "check_against_measurements": {"summary": "Barriers for holes were compared with 18 photoemission values from three groups, mostly of simple oxides on GaN. A change of insulator within one group's values was 0.63 eV off, against 1.03 eV for predicting no change, but among the metal oxides alone it was hardly better than predicting no change. Barriers for electrons failed the same check (1.6 eV off, no better than no change), and oxynitrides, the interface's own dipole and the other properties are unchecked.", "properties": {"barrier for holes": {"bar": "missed, with an error in a change of 0.63 eV, where 0.5 was allowed and predicting no change gives 1.03", "least_change_taken_as_resolved": "0.65 eV"}}, "failed": {"barrier for electrons": "an error in a change of 1.63 eV, against a bar of 0.50 and 1.60 for predicting no change"}}, "caveats": ["By our own rule, a cell is partly crystallised if its cations' strongest Bragg peak is over half a perfect crystal's. Glassy ones have 0.15 to 0.4 of it, and some lie between.", "The hybrid's gaps of these glasses can miss those of real films by about 2 eV either way. Silica's is 9.9 eV against a measured 8.9 (Afanas'ev and Stesmans, 2000), and MgO's barriers on GaN are 2.3 eV for holes and 0.1 for electrons, against a measured 1.2 and 2.8 (Supardan and colleagues, 2019)."], "caution": "Some of these results are doubtful; see the notes after them.", "against_photoemission": "This very pair wasn't compared. In the check's SiO₂ on GaN, the barrier for holes is within 0.1 eV of the median of 2 series of measurements (whose values span 1.2 eV). Nitrogen moves the valence edge, and this design may miss by another amount.", "quench_ps": 13.8, "partly_crystallised": false, "strongest_bragg_peak_of_the_cations": 0.226, "barriers_ev": {"electrons": 2.235, "holes": 0.206}, "r2scan_gap_at_one_k_point_ev": 0.258, "largest_force_left_ev_angstrom": 0.401, "structure_from_learned_potential": {"lattice_angstrom": [[9.567, 5.524, 0.0], [-9.567, 5.524, 0.0], [0.0, 0.0, 50.195]], "sites_fractional": [["Ga", 0.0054, 0.5009, 0.5619], ["Ga", 0.1629, 0.8343, 0.5552], ["Ga", 0.996, 0.9981, 0.5616], ["Ga", 0.1592, 0.3257, 0.5588], ["Ga", 0.3334, 0.6697, 0.5487], ["Ga", 0.3278, 0.162, 0.5581], ["Ga", 0.4999, 0.4937, 0.5589], ["Ga", 0.6601, 0.8233, 0.5619], ["Ga", 0.4934, 0.9984, 0.5583], ["Ga", 0.6662, 0.3317, 0.5577], ["Ga", 0.8348, 0.6639, 0.5613], ["Ga", 0.8332, 0.1646, 0.5613], ["N", 0.1641, 0.6662, 0.5449], ["N", 0.3322, 0.9998, 0.5441], ["N", 0.1628, 0.1629, 0.546], ["N", 0.3316, 0.4981, 0.5477], ["N", 0.502, 0.8361, 0.5455], ["N", 0.497, 0.3293, 0.5452], ["N", 0.6645, 0.6609, 0.5472], ["N", 0.8261, 0.9924, 0.5477], ["N", 0.6648, 0.1625, 0.5471], ["N", 0.8369, 0.4979, 0.5472], ["N", 0.9942, 0.8331, 0.5462], ["N", 0.998, 0.3334, 0.5463], ["Ga", 0.1627, 0.6657, 0.5057], ["Ga", 0.3339, 0.0008, 0.5062], ["Ga", 0.1654, 0.1649, 0.5073], ["Ga", 0.333, 0.4962, 0.5065], ["Ga", 0.5044, 0.8373, 0.5062], ["Ga", 0.4997, 0.3323, 0.5068], ["Ga", 0.6673, 0.6666, 0.5081], ["Ga", 0.8329, 0.9992, 0.5086], ["Ga", 0.6677, 0.1665, 0.5077], ["Ga", 0.8343, 0.5004, 0.5081], ["Ga", 0.9974, 0.8339, 0.5075], ["Ga", 0.9987, 0.3334, 0.5078], ["N", 0.0, 0.5, 0.4945], ["N", 0.1667, 0.8333, 0.4945], ["N", 0.0, 0.0, 0.4945], ["N", 0.1667, 0.3333, 0.4945], ["N", 0.3333, 0.6667, 0.4945], ["N", 0.3333, 0.1667, 0.4945], ["N", 0.5, 0.5, 0.4945], ["N", 0.6667, 0.8333, 0.4945], ["N", 0.5, 0.0, 0.4945], ["N", 0.6667, 0.3333, 0.4945], ["N", 0.8333, 0.6667, 0.4945], ["N", 0.8333, 0.1667, 0.4945], ["Ga", 0.0, 0.5, 0.4555], ["Ga", 0.1667, 0.8333, 0.4555], ["Ga", 0.0, 0.0, 0.4555], ["Ga", 0.1667, 0.3333, 0.4555], ["Ga", 0.3333, 0.6667, 0.4555], ["Ga", 0.3333, 0.1667, 0.4555], ["Ga", 0.5, 0.5, 0.4555], ["Ga", 0.6667, 0.8333, 0.4555], ["Ga", 0.5, 0.0, 0.4555], ["Ga", 0.6667, 0.3333, 0.4555], ["Ga", 0.8333, 0.6667, 0.4555], ["Ga", 0.8333, 0.1667, 0.4555], ["N", 0.1667, 0.6667, 0.4427], ["N", 0.3333, 1.0, 0.4427], ["N", 0.1667, 0.1667, 0.4427], ["N", 0.3333, 0.5, 0.4427], ["N", 0.5, 0.8333, 0.4427], ["N", 0.5, 0.3333, 0.4427], ["N", 0.6667, 0.6667, 0.4427], ["N", 0.8333, 1.0, 0.4427], ["N", 0.6667, 0.1667, 0.4427], ["N", 0.8333, 0.5, 0.4427], ["N", 0.0, 0.8333, 0.4427], ["N", 1.0, 0.3333, 0.4427], ["Ga", 0.1667, 0.6667, 0.4037], ["Ga", 0.3333, 1.0, 0.4037], ["Ga", 0.1667, 0.1667, 0.4037], ["Ga", 0.3333, 0.5, 0.4037], ["Ga", 0.5, 0.8333, 0.4037], ["Ga", 0.5, 0.3333, 0.4037], ["Ga", 0.6667, 0.6667, 0.4037], ["Ga", 0.8333, 1.0, 0.4037], ["Ga", 0.6667, 0.1667, 0.4037], ["Ga", 0.8333, 0.5, 0.4037], ["Ga", 0.0, 0.8333, 0.4037], ["Ga", 1.0, 0.3333, 0.4037], ["N", 0.0, 0.5, 0.391], ["N", 0.1667, 0.8333, 0.391], ["N", 0.0, 0.0, 0.391], ["N", 0.1667, 0.3333, 0.391], ["N", 0.3333, 0.6667, 0.391], ["N", 0.3333, 0.1667, 0.391], ["N", 0.5, 0.5, 0.391], ["N", 0.6667, 0.8333, 0.391], ["N", 0.5, 0.0, 0.391], ["N", 0.6667, 0.3333, 0.391], ["N", 0.8333, 0.6667, 0.391], ["N", 0.8333, 0.1667, 0.391], ["Ga", 0.0, 0.5, 0.352], ["Ga", 0.1667, 0.8333, 0.352], ["Ga", 0.0, 0.0, 0.352], ["Ga", 0.1667, 0.3333, 0.352], ["Ga", 0.3333, 0.6667, 0.352], ["Ga", 0.3333, 0.1667, 0.352], ["Ga", 0.5, 0.5, 0.352], ["Ga", 0.6667, 0.8333, 0.352], ["Ga", 0.5, 0.0, 0.352], ["Ga", 0.6667, 0.3333, 0.352], ["Ga", 0.8333, 0.6667, 0.352], ["Ga", 0.8333, 0.1667, 0.352], ["N", 0.1667, 0.6667, 0.3392], ["N", 0.3333, 1.0, 0.3392], ["N", 0.1667, 0.1667, 0.3392], ["N", 0.3333, 0.5, 0.3392], ["N", 0.5, 0.8333, 0.3392], ["N", 0.5, 0.3333, 0.3392], ["N", 0.6667, 0.6667, 0.3392], ["N", 0.8333, 1.0, 0.3392], ["N", 0.6667, 0.1667, 0.3392], ["N", 0.8333, 0.5, 0.3392], ["N", 0.0, 0.8333, 0.3392], ["N", 1.0, 0.3333, 0.3392], ["H", 0.3333, 1.0, 0.3189], ["H", 0.1667, 0.1667, 0.3189], ["H", 0.3333, 0.5, 0.3189], ["H", 0.5, 0.8333, 0.3189], ["H", 0.6667, 0.6667, 0.3189], ["H", 0.6667, 0.1667, 0.3189], ["H", 0.8333, 0.5, 0.3189], ["H", 0.0, 0.8333, 0.3189], ["H", 1.0, 0.3333, 0.3189], ["Ga", 0.0008, 0.5014, 0.0008], ["Ga", 0.1654, 0.8315, 0.9996], ["Ga", 0.0001, 0.9998, 0.0076], ["Ga", 0.1636, 0.3339, 0.0007], ["Ga", 0.3344, 0.6671, 0.0007], ["Ga", 0.3337, 0.1622, 0.001], ["Ga", 0.5013, 0.5017, 0.0008], ["Ga", 0.665, 0.8322, 0.0022], ["Ga", 0.494, 0.9988, 0.999], ["Ga", 0.6672, 0.3404, 0.9968], ["Ga", 0.836, 0.6717, 0.9978], ["Ga", 0.8342, 0.173, 0.9986], ["N", 0.1678, 0.6656, 0.0131], ["N", 0.3317, 0.9982, 0.0142], ["N", 0.1679, 0.1686, 0.0128], ["N", 0.3316, 0.498, 0.0128], ["N", 0.4987, 0.8359, 0.0132], ["N", 0.4991, 0.3328, 0.0122], ["N", 0.6681, 0.6681, 0.014], ["N", 0.833, 0.0044, 0.0118], ["N", 0.6651, 0.1697, 0.01], ["N", 0.8337, 0.5019, 0.012], ["N", 0.9989, 0.8329, 0.0137], ["N", 0.9979, 0.3323, 0.0136], ["Ga", 0.167, 0.6665, 0.0518], ["Ga", 0.3333, 0.9992, 0.0521], ["Ga", 0.1692, 0.1689, 0.0527], ["Ga", 0.3337, 0.5003, 0.0518], ["Ga", 0.499, 0.834, 0.0519], ["Ga", 0.5009, 0.3335, 0.0514], ["Ga", 0.6675, 0.6664, 0.052], ["Ga", 0.8315, 0.0009, 0.0524], ["Ga", 0.666, 0.1677, 0.0505], ["Ga", 0.8328, 0.4999, 0.051], ["Ga", 0.9997, 0.8304, 0.0526], ["Ga", 0.9996, 0.3334, 0.052], ["N", 0.0, 0.5, 0.0645], ["N", 0.1667, 0.8333, 0.0645], ["N", 0.0, 0.0, 0.0645], ["N", 0.1667, 0.3333, 0.0645], ["N", 0.3333, 0.6667, 0.0645], ["N", 0.3333, 0.1667, 0.0645], ["N", 0.5, 0.5, 0.0645], ["N", 0.6667, 0.8333, 0.0645], ["N", 0.5, 0.0, 0.0645], ["N", 0.6667, 0.3333, 0.0645], ["N", 0.8333, 0.6667, 0.0645], ["N", 0.8333, 0.1667, 0.0645], ["Ga", 0.0, 0.5, 0.1035], ["Ga", 0.1667, 0.8333, 0.1035], ["Ga", 0.0, 0.0, 0.1035], ["Ga", 0.1667, 0.3333, 0.1035], ["Ga", 0.3333, 0.6667, 0.1035], ["Ga", 0.3333, 0.1667, 0.1035], ["Ga", 0.5, 0.5, 0.1035], ["Ga", 0.6667, 0.8333, 0.1035], ["Ga", 0.5, 0.0, 0.1035], ["Ga", 0.6667, 0.3333, 0.1035], ["Ga", 0.8333, 0.6667, 0.1035], ["Ga", 0.8333, 0.1667, 0.1035], ["N", 0.1667, 0.6667, 0.1162], ["N", 0.3333, 1.0, 0.1162], ["N", 0.1667, 0.1667, 0.1162], ["N", 0.3333, 0.5, 0.1162], ["N", 0.5, 0.8333, 0.1162], ["N", 0.5, 0.3333, 0.1162], ["N", 0.6667, 0.6667, 0.1162], ["N", 0.8333, 1.0, 0.1162], ["N", 0.6667, 0.1667, 0.1162], ["N", 0.8333, 0.5, 0.1162], ["N", 0.0, 0.8333, 0.1162], ["N", 1.0, 0.3333, 0.1162], ["Ga", 0.1667, 0.6667, 0.1552], ["Ga", 0.3333, 1.0, 0.1552], ["Ga", 0.1667, 0.1667, 0.1552], ["Ga", 0.3333, 0.5, 0.1552], ["Ga", 0.5, 0.8333, 0.1552], ["Ga", 0.5, 0.3333, 0.1552], ["Ga", 0.6667, 0.6667, 0.1552], ["Ga", 0.8333, 1.0, 0.1552], ["Ga", 0.6667, 0.1667, 0.1552], ["Ga", 0.8333, 0.5, 0.1552], ["Ga", 0.0, 0.8333, 0.1552], ["Ga", 1.0, 0.3333, 0.1552], ["N", 0.0, 0.5, 0.168], ["N", 0.1667, 0.8333, 0.168], ["N", 0.0, 0.0, 0.168], ["N", 0.1667, 0.3333, 0.168], ["N", 0.3333, 0.6667, 0.168], ["N", 0.3333, 0.1667, 0.168], ["N", 0.5, 0.5, 0.168], ["N", 0.6667, 0.8333, 0.168], ["N", 0.5, 0.0, 0.168], ["N", 0.6667, 0.3333, 0.168], ["N", 0.8333, 0.6667, 0.168], ["N", 0.8333, 0.1667, 0.168], ["Ga", 0.0, 0.5, 0.207], ["Ga", 0.1667, 0.8333, 0.207], ["Ga", 0.0, 0.0, 0.207], ["Ga", 0.1667, 0.3333, 0.207], ["Ga", 0.3333, 0.6667, 0.207], ["Ga", 0.3333, 0.1667, 0.207], ["Ga", 0.5, 0.5, 0.207], ["Ga", 0.6667, 0.8333, 0.207], ["Ga", 0.5, 0.0, 0.207], ["Ga", 0.6667, 0.3333, 0.207], ["Ga", 0.8333, 0.6667, 0.207], ["Ga", 0.8333, 0.1667, 0.207], ["N", 0.1667, 0.6667, 0.2197], ["N", 0.3333, 1.0, 0.2197], ["N", 0.1667, 0.1667, 0.2197], ["N", 0.3333, 0.5, 0.2197], ["N", 0.5, 0.8333, 0.2197], ["N", 0.5, 0.3333, 0.2197], ["N", 0.6667, 0.6667, 0.2197], ["N", 0.8333, 1.0, 0.2197], ["N", 0.6667, 0.1667, 0.2197], ["N", 0.8333, 0.5, 0.2197], ["N", 0.0, 0.8333, 0.2197], ["N", 1.0, 0.3333, 0.2197], ["H", 0.3333, 1.0, 0.24], ["H", 0.1667, 0.1667, 0.24], ["H", 0.3333, 0.5, 0.24], ["H", 0.5, 0.8333, 0.24], ["H", 0.6667, 0.6667, 0.24], ["H", 0.6667, 0.1667, 0.24], ["H", 0.8333, 0.5, 0.24], ["H", 0.0, 0.8333, 0.24], ["H", 1.0, 0.3333, 0.24], ["Si", 0.5163, 0.6754, 0.954], ["Si", 0.6737, 0.9648, 0.8415], ["O", 0.2277, 0.5451, 0.7304], ["O", 0.8215, 0.624, 0.6557], ["O", 0.6755, 0.6921, 0.8783], ["N", 0.2274, 0.2853, 0.6956], ["N", 0.5174, 0.8422, 0.8522], ["O", 0.4546, 0.1977, 0.7822], ["O", 0.3189, 0.132, 0.9644], ["O", 0.8782, 0.3833, 0.8667], ["Si", 0.3838, 0.6877, 0.8531], ["Sr", 0.1465, 0.8063, 0.8564], ["O", 0.3562, 0.006, 0.8683], ["Sr", 0.7249, 0.3468, 0.904], ["O", 0.6245, 0.4847, 0.7457], ["O", 0.5868, 0.56, 0.8122], ["Sr", 0.6741, 0.9957, 0.9291], ["O", 0.3655, 0.6579, 0.9632], ["O", 0.477, 0.4437, 0.5961], ["O", 0.5387, 0.6984, 0.9217], ["Sr", 0.1736, 0.4921, 0.681], ["Si", 0.0298, 0.6208, 0.7748], ["O", 0.5648, 0.1057, 0.9064], ["N", 0.3478, 0.5441, 0.8355], ["O", 0.594, 0.9883, 0.7026], ["O", 0.4066, 0.1386, 0.6785], ["O", 0.9662, 0.2546, 0.8334], ["Sr", 0.4507, 0.3013, 0.7162], ["O", 0.2175, 0.9729, 0.7681], ["O", 0.6602, 0.5352, 0.9184], ["N", 0.2814, 0.9721, 0.9193], ["Si", 0.7848, 0.599, 0.7387], ["O", 0.0521, 0.5336, 0.5975], ["O", 0.2511, 0.6599, 0.8712], ["O", 0.1442, 0.7108, 0.7513], ["N", 0.8601, 0.6114, 0.7095], ["O", 0.0472, 0.7438, 0.7963], ["Si", 0.4089, 0.0704, 0.8973], ["O", 0.6051, 0.781, 0.5969], ["N", 0.8523, 0.1727, 0.5984], ["Sr", 0.7893, 0.2352, 0.6926], ["Sr", 0.2185, 0.1492, 0.6503], ["O", 0.9994, 0.9634, 0.7954], ["O", 0.4423, 0.0564, 0.7381], ["O", 0.27, 0.9534, 0.6362], ["O", 0.0246, 0.1967, 0.6406], ["Sr", 0.3079, 0.5668, 0.778], ["O", 0.859, 0.2015, 0.961], ["O", 0.1362, 0.3162, 0.9636], ["Si", 0.3897, 0.0473, 0.7694], ["O", 0.1486, 0.3153, 0.5956], ["O", 0.71, 0.1168, 0.8552], ["N", 0.4306, 0.3337, 0.8443], ["Si", 0.8213, 0.5221, 0.6797], ["N", 0.6595, 0.0162, 0.7551], ["Sr", 0.3905, 0.8941, 0.6694], ["Sr", 0.3161, 0.3061, 0.935], ["O", 0.1788, 0.8624, 0.5909], ["Sr", 0.0617, 0.086, 0.8403], ["Si", 0.3136, 0.9855, 0.9523], ["Si", 0.5315, 0.9711, 0.7322], ["O", 0.4527, 0.9738, 0.5956], ["O", 0.4372, 0.2389, 0.8955], ["Si", 0.0033, 0.1782, 0.6085], ["O", 0.7558, 0.2989, 0.8173], ["O", 0.1976, 0.2218, 0.8786], ["N", 0.3475, 0.1526, 0.5962], ["Si", 0.5789, 0.9282, 0.784], ["Sr", 0.0326, 0.7102, 0.627], ["N", 0.7007, 0.9947, 0.8084], ["Sr", 0.655, 0.4111, 0.7901], ["Sr", 0.6652, 0.6315, 0.6246], ["O", 0.338, 0.6666, 0.6503], ["O", 0.0599, 0.5048, 0.7865], ["Sr", 0.7515, 0.7886, 0.7943], ["N", 0.5213, 0.5279, 0.9628], ["N", 0.8268, 0.6753, 0.961], ["Si", 0.3158, 0.9881, 0.6053], ["Si", 0.4595, 0.4853, 0.8323], ["O", 0.0257, 0.4837, 0.9647], ["Sr", 0.8767, 0.2261, 0.7846], ["Si", 0.2456, 0.6963, 0.7283], ["Si", 0.009, 0.3397, 0.9513], ["O", 0.6629, 0.3831, 0.9601], ["O", 0.6394, 0.8248, 0.9656], ["Si", 0.8321, 0.2711, 0.8427], ["O", 0.0276, 0.372, 0.92], ["N", 0.4113, 0.4658, 0.8926], ["Si", 0.3671, 0.3133, 0.876], ["O", 0.9596, 0.8435, 0.8743], ["O", 0.4642, 0.9956, 0.9624], ["Sr", 0.1181, 0.4006, 0.8736], ["O", 0.8698, 0.5546, 0.7633], ["O", 0.639, 0.3266, 0.5948], ["N", 0.6573, 0.3697, 0.6839], ["O", 0.006, 0.0364, 0.598], ["Si", 0.8173, 0.8501, 0.8789], ["O", 0.2084, 0.978, 0.8218], ["O", 0.4079, 0.8073, 0.7366], ["O", 0.8006, 0.932, 0.8525], ["Sr", 0.0686, 0.8417, 0.7189], ["Si", 0.4897, 0.3054, 0.6052], ["Sr", 0.9935, 0.8579, 0.9292], ["Si", 0.678, 0.5356, 0.9519], ["Sr", 0.2915, 0.5655, 0.6096], ["O", 0.5233, 0.7628, 0.7824], ["Si", 0.5668, 0.5942, 0.9013], ["O", 0.8278, 0.9253, 0.9069], ["O", 0.2118, 0.7473, 0.7009], ["Sr", 0.6479, 0.9888, 0.6201], ["Sr", 0.8426, 0.3659, 0.6226], ["Sr", 0.7765, 0.9165, 0.7215], ["Sr", 0.2021, 0.6732, 0.9337], ["Si", 0.072, 0.1675, 0.7042], ["O", 0.4382, 0.9542, 0.788], ["O", 0.8232, 0.7582, 0.748], ["N", 0.1706, 0.8378, 0.9633], ["O", 0.4992, 0.3153, 0.6379], ["Si", 0.1164, 0.9182, 0.7951], ["O", 0.9473, 0.1798, 0.7184], ["O", 0.8437, 0.6616, 0.597], ["N", 0.9355, 0.4646, 0.6698], ["Si", 0.5501, 0.2433, 0.6627], ["O", 0.6233, 0.157, 0.6502], ["O", 0.0095, 0.002, 0.6993], ["Sr", 0.4773, 0.1192, 0.8301]]}, "structure_after_r2scan": {"lattice_angstrom": [[9.567, 5.524, 0.0], [-9.567, 5.524, 0.0], [0.0, 0.0, 50.195]], "sites_fractional": [["Ga", 0.0096, 0.5028, 0.5615], ["Ga", 0.1659, 0.8363, 0.556], ["Ga", 0.9974, 0.9987, 0.5609], ["Ga", 0.1599, 0.3259, 0.5597], ["Ga", 0.334, 0.6704, 0.5495], ["Ga", 0.3299, 0.1635, 0.5577], ["Ga", 0.5021, 0.4965, 0.5588], ["Ga", 0.6634, 0.8244, 0.5621], ["Ga", 0.496, 0.0002, 0.5583], ["Ga", 0.6677, 0.3333, 0.5576], ["Ga", 0.8369, 0.6633, 0.5623], ["Ga", 0.8345, 0.1643, 0.5613], ["N", 0.1665, 0.6692, 0.5446], ["N", 0.3343, 0.0011, 0.544], ["N", 0.1648, 0.1647, 0.5458], ["N", 0.3321, 0.4987, 0.5476], ["N", 0.5034, 0.8365, 0.5459], ["N", 0.4989, 0.3315, 0.545], ["N", 0.6679, 0.6621, 0.5472], ["N", 0.8278, 0.9929, 0.5472], ["N", 0.6666, 0.1643, 0.547], ["N", 0.8391, 0.4987, 0.5472], ["N", 0.9963, 0.8329, 0.5466], ["N", 0.0002, 0.3338, 0.5462], ["Ga", 0.1632, 0.6663, 0.5059], ["Ga", 0.334, 0.0008, 0.5063], ["Ga", 0.1656, 0.1655, 0.5074], ["Ga", 0.3328, 0.4963, 0.5068], ["Ga", 0.5045, 0.8373, 0.5066], ["Ga", 0.5, 0.3326, 0.5068], ["Ga", 0.6682, 0.6669, 0.5083], ["Ga", 0.8329, 0.9992, 0.5085], ["Ga", 0.6679, 0.1668, 0.5079], ["Ga", 0.8348, 0.5008, 0.5083], ["Ga", 0.9976, 0.8336, 0.5078], ["Ga", 0.9992, 0.3333, 0.508], ["N", 0.0, 0.5, 0.4945], ["N", 0.1667, 0.8333, 0.4945], ["N", 0.0, 0.0, 0.4945], ["N", 0.1667, 0.3333, 0.4945], ["N", 0.3333, 0.6667, 0.4945], ["N", 0.3333, 0.1667, 0.4945], ["N", 0.5, 0.5, 0.4945], ["N", 0.6667, 0.8333, 0.4945], ["N", 0.5, 0.0, 0.4945], ["N", 0.6667, 0.3333, 0.4945], ["N", 0.8333, 0.6667, 0.4945], ["N", 0.8333, 0.1667, 0.4945], ["Ga", 0.0, 0.5, 0.4555], ["Ga", 0.1667, 0.8333, 0.4555], ["Ga", 0.0, 0.0, 0.4555], ["Ga", 0.1667, 0.3333, 0.4555], ["Ga", 0.3333, 0.6667, 0.4555], ["Ga", 0.3333, 0.1667, 0.4555], ["Ga", 0.5, 0.5, 0.4555], ["Ga", 0.6667, 0.8333, 0.4555], ["Ga", 0.5, 0.0, 0.4555], ["Ga", 0.6667, 0.3333, 0.4555], ["Ga", 0.8333, 0.6667, 0.4555], ["Ga", 0.8333, 0.1667, 0.4555], ["N", 0.1667, 0.6667, 0.4427], ["N", 0.3333, 1.0, 0.4427], ["N", 0.1667, 0.1667, 0.4427], ["N", 0.3333, 0.5, 0.4427], ["N", 0.5, 0.8333, 0.4427], ["N", 0.5, 0.3333, 0.4427], ["N", 0.6667, 0.6667, 0.4427], ["N", 0.8333, 1.0, 0.4427], ["N", 0.6667, 0.1667, 0.4427], ["N", 0.8333, 0.5, 0.4427], ["N", 0.0, 0.8333, 0.4427], ["N", 1.0, 0.3333, 0.4427], ["Ga", 0.1667, 0.6667, 0.4037], ["Ga", 0.3333, 1.0, 0.4037], ["Ga", 0.1667, 0.1667, 0.4037], ["Ga", 0.3333, 0.5, 0.4037], ["Ga", 0.5, 0.8333, 0.4037], ["Ga", 0.5, 0.3333, 0.4037], ["Ga", 0.6667, 0.6667, 0.4037], ["Ga", 0.8333, 1.0, 0.4037], ["Ga", 0.6667, 0.1667, 0.4037], ["Ga", 0.8333, 0.5, 0.4037], ["Ga", 0.0, 0.8333, 0.4037], ["Ga", 1.0, 0.3333, 0.4037], ["N", 0.0, 0.5, 0.391], ["N", 0.1667, 0.8333, 0.391], ["N", 0.0, 0.0, 0.391], ["N", 0.1667, 0.3333, 0.391], ["N", 0.3333, 0.6667, 0.391], ["N", 0.3333, 0.1667, 0.391], ["N", 0.5, 0.5, 0.391], ["N", 0.6667, 0.8333, 0.391], ["N", 0.5, 0.0, 0.391], ["N", 0.6667, 0.3333, 0.391], ["N", 0.8333, 0.6667, 0.391], ["N", 0.8333, 0.1667, 0.391], ["Ga", 0.0, 0.5, 0.352], ["Ga", 0.1667, 0.8333, 0.352], ["Ga", 0.0, 0.0, 0.352], ["Ga", 0.1667, 0.3333, 0.352], ["Ga", 0.3333, 0.6667, 0.352], ["Ga", 0.3333, 0.1667, 0.352], ["Ga", 0.5, 0.5, 0.352], ["Ga", 0.6667, 0.8333, 0.352], ["Ga", 0.5, 0.0, 0.352], ["Ga", 0.6667, 0.3333, 0.352], ["Ga", 0.8333, 0.6667, 0.352], ["Ga", 0.8333, 0.1667, 0.352], ["N", 0.1667, 0.6667, 0.3392], ["N", 0.3333, 1.0, 0.3392], ["N", 0.1667, 0.1667, 0.3392], ["N", 0.3333, 0.5, 0.3392], ["N", 0.5, 0.8333, 0.3392], ["N", 0.5, 0.3333, 0.3392], ["N", 0.6667, 0.6667, 0.3392], ["N", 0.8333, 1.0, 0.3392], ["N", 0.6667, 0.1667, 0.3392], ["N", 0.8333, 0.5, 0.3392], ["N", 0.0, 0.8333, 0.3392], ["N", 1.0, 0.3333, 0.3392], ["H", 0.3333, 1.0, 0.3189], ["H", 0.1667, 0.1667, 0.3189], ["H", 0.3333, 0.5, 0.3189], ["H", 0.5, 0.8333, 0.3189], ["H", 0.6667, 0.6667, 0.3189], ["H", 0.6667, 0.1667, 0.3189], ["H", 0.8333, 0.5, 0.3189], ["H", 0.0, 0.8333, 0.3189], ["H", 1.0, 0.3333, 0.3189], ["Ga", 0.0017, 0.5011, 0.0005], ["Ga", 0.1659, 0.8307, 0.9995], ["Ga", 0.0013, 0.9999, 0.0072], ["Ga", 0.1652, 0.3341, 0.0015], ["Ga", 0.3345, 0.6682, 0.0007], ["Ga", 0.3341, 0.1611, 0.0007], ["Ga", 0.5019, 0.5037, 0.0006], ["Ga", 0.6659, 0.8332, 0.0017], ["Ga", 0.4954, 0.9991, 0.9988], ["Ga", 0.6671, 0.342, 0.9965], ["Ga", 0.8368, 0.672, 0.9974], ["Ga", 0.8365, 0.1741, 0.998], ["N", 0.168, 0.6651, 0.0132], ["N", 0.333, 0.9981, 0.0142], ["N", 0.1691, 0.1682, 0.0132], ["N", 0.3329, 0.4998, 0.0131], ["N", 0.4997, 0.8365, 0.0133], ["N", 0.4988, 0.3336, 0.012], ["N", 0.6692, 0.6695, 0.0139], ["N", 0.8341, 0.005, 0.0118], ["N", 0.667, 0.1712, 0.0097], ["N", 0.8348, 0.502, 0.0118], ["N", 0.9998, 0.8331, 0.0136], ["N", 0.9987, 0.3324, 0.0137], ["Ga", 0.167, 0.6664, 0.0517], ["Ga", 0.3335, 0.9993, 0.052], ["Ga", 0.1692, 0.1687, 0.0526], ["Ga", 0.334, 0.5007, 0.0518], ["Ga", 0.499, 0.8341, 0.0518], ["Ga", 0.5008, 0.3337, 0.0511], ["Ga", 0.6676, 0.6667, 0.0518], ["Ga", 0.8315, 0.001, 0.0522], ["Ga", 0.6662, 0.1679, 0.0501], ["Ga", 0.833, 0.5, 0.0508], ["Ga", 0.9996, 0.8304, 0.0523], ["Ga", 0.9993, 0.3335, 0.052], ["N", 0.0, 0.5, 0.0645], ["N", 0.1667, 0.8333, 0.0645], ["N", 0.0, 0.0, 0.0645], ["N", 0.1667, 0.3333, 0.0645], ["N", 0.3333, 0.6667, 0.0645], ["N", 0.3333, 0.1667, 0.0645], ["N", 0.5, 0.5, 0.0645], ["N", 0.6667, 0.8333, 0.0645], ["N", 0.5, 0.0, 0.0645], ["N", 0.6667, 0.3333, 0.0645], ["N", 0.8333, 0.6667, 0.0645], ["N", 0.8333, 0.1667, 0.0645], ["Ga", 0.0, 0.5, 0.1035], ["Ga", 0.1667, 0.8333, 0.1035], ["Ga", 0.0, 0.0, 0.1035], ["Ga", 0.1667, 0.3333, 0.1035], ["Ga", 0.3333, 0.6667, 0.1035], ["Ga", 0.3333, 0.1667, 0.1035], ["Ga", 0.5, 0.5, 0.1035], ["Ga", 0.6667, 0.8333, 0.1035], ["Ga", 0.5, 0.0, 0.1035], ["Ga", 0.6667, 0.3333, 0.1035], ["Ga", 0.8333, 0.6667, 0.1035], ["Ga", 0.8333, 0.1667, 0.1035], ["N", 0.1667, 0.6667, 0.1162], ["N", 0.3333, 1.0, 0.1162], ["N", 0.1667, 0.1667, 0.1162], ["N", 0.3333, 0.5, 0.1162], ["N", 0.5, 0.8333, 0.1162], ["N", 0.5, 0.3333, 0.1162], ["N", 0.6667, 0.6667, 0.1162], ["N", 0.8333, 1.0, 0.1162], ["N", 0.6667, 0.1667, 0.1162], ["N", 0.8333, 0.5, 0.1162], ["N", 0.0, 0.8333, 0.1162], ["N", 1.0, 0.3333, 0.1162], ["Ga", 0.1667, 0.6667, 0.1552], ["Ga", 0.3333, 1.0, 0.1552], ["Ga", 0.1667, 0.1667, 0.1552], ["Ga", 0.3333, 0.5, 0.1552], ["Ga", 0.5, 0.8333, 0.1552], ["Ga", 0.5, 0.3333, 0.1552], ["Ga", 0.6667, 0.6667, 0.1552], ["Ga", 0.8333, 1.0, 0.1552], ["Ga", 0.6667, 0.1667, 0.1552], ["Ga", 0.8333, 0.5, 0.1552], ["Ga", 0.0, 0.8333, 0.1552], ["Ga", 1.0, 0.3333, 0.1552], ["N", 0.0, 0.5, 0.168], ["N", 0.1667, 0.8333, 0.168], ["N", 0.0, 0.0, 0.168], ["N", 0.1667, 0.3333, 0.168], ["N", 0.3333, 0.6667, 0.168], ["N", 0.3333, 0.1667, 0.168], ["N", 0.5, 0.5, 0.168], ["N", 0.6667, 0.8333, 0.168], ["N", 0.5, 0.0, 0.168], ["N", 0.6667, 0.3333, 0.168], ["N", 0.8333, 0.6667, 0.168], ["N", 0.8333, 0.1667, 0.168], ["Ga", 0.0, 0.5, 0.207], ["Ga", 0.1667, 0.8333, 0.207], ["Ga", 0.0, 0.0, 0.207], ["Ga", 0.1667, 0.3333, 0.207], ["Ga", 0.3333, 0.6667, 0.207], ["Ga", 0.3333, 0.1667, 0.207], ["Ga", 0.5, 0.5, 0.207], ["Ga", 0.6667, 0.8333, 0.207], ["Ga", 0.5, 0.0, 0.207], ["Ga", 0.6667, 0.3333, 0.207], ["Ga", 0.8333, 0.6667, 0.207], ["Ga", 0.8333, 0.1667, 0.207], ["N", 0.1667, 0.6667, 0.2197], ["N", 0.3333, 1.0, 0.2197], ["N", 0.1667, 0.1667, 0.2197], ["N", 0.3333, 0.5, 0.2197], ["N", 0.5, 0.8333, 0.2197], ["N", 0.5, 0.3333, 0.2197], ["N", 0.6667, 0.6667, 0.2197], ["N", 0.8333, 1.0, 0.2197], ["N", 0.6667, 0.1667, 0.2197], ["N", 0.8333, 0.5, 0.2197], ["N", 0.0, 0.8333, 0.2197], ["N", 1.0, 0.3333, 0.2197], ["H", 0.3333, 1.0, 0.24], ["H", 0.1667, 0.1667, 0.24], ["H", 0.3333, 0.5, 0.24], ["H", 0.5, 0.8333, 0.24], ["H", 0.6667, 0.6667, 0.24], ["H", 0.6667, 0.1667, 0.24], ["H", 0.8333, 0.5, 0.24], ["H", 0.0, 0.8333, 0.24], ["H", 1.0, 0.3333, 0.24], ["Si", 0.5154, 0.6817, 0.954], ["Si", 0.6908, 0.9737, 0.8401], ["O", 0.2779, 0.598, 0.7315], ["O", 0.8616, 0.6914, 0.661], ["O", 0.6615, 0.6874, 0.8775], ["N", 0.2565, 0.3318, 0.6913], ["N", 0.5277, 0.8605, 0.8492], ["O", 0.4734, 0.2318, 0.7873], ["O", 0.3154, 0.1266, 0.9644], ["O", 0.8919, 0.3909, 0.8672], ["Si", 0.4013, 0.7022, 0.8507], ["Sr", 0.1546, 0.8164, 0.8546], ["O", 0.3617, 0.0125, 0.8685], ["Sr", 0.704, 0.357, 0.8963], ["O", 0.645, 0.509, 0.7471], ["O", 0.6405, 0.5985, 0.8154], ["Sr", 0.6791, 0.004, 0.9275], ["O", 0.3647, 0.6625, 0.9635], ["O", 0.4801, 0.4515, 0.5956], ["O", 0.5333, 0.7038, 0.9217], ["Sr", 0.2036, 0.5405, 0.6817], ["Si", 0.0546, 0.6506, 0.7737], ["O", 0.5687, 0.1157, 0.9058], ["N", 0.3883, 0.5603, 0.8358], ["O", 0.6318, 0.0433, 0.7031], ["O", 0.4292, 0.166, 0.6792], ["O", 0.9869, 0.272, 0.8326], ["Sr", 0.4781, 0.3454, 0.7133], ["O", 0.2563, 0.0038, 0.7684], ["O", 0.6568, 0.541, 0.9185], ["N", 0.2829, 0.9648, 0.9193], ["Si", 0.8037, 0.6174, 0.7378], ["O", 0.0656, 0.5388, 0.5963], ["O", 0.2594, 0.6682, 0.8661], ["O", 0.1568, 0.7396, 0.7487], ["N", 0.8803, 0.5933, 0.7115], ["O", 0.0991, 0.7703, 0.7973], ["Si", 0.4085, 0.0712, 0.8978], ["O", 0.6103, 0.7808, 0.597], ["N", 0.8517, 0.1671, 0.5981], ["Sr", 0.8218, 0.2937, 0.6943], ["Sr", 0.2269, 0.1576, 0.6516], ["O", 0.0181, 0.9658, 0.792], ["O", 0.502, 0.128, 0.7411], ["O", 0.2852, 0.968, 0.6368], ["O", 0.0162, 0.1767, 0.6407], ["Sr", 0.3271, 0.581, 0.7789], ["O", 0.8676, 0.2014, 0.9605], ["O", 0.1414, 0.3143, 0.9649], ["Si", 0.4274, 0.0924, 0.7711], ["O", 0.1478, 0.3122, 0.5966], ["O", 0.7303, 0.1259, 0.8545], ["N", 0.5022, 0.3792, 0.8504], ["Si", 0.8479, 0.5547, 0.678], ["N", 0.6936, 0.0452, 0.755], ["Sr", 0.4198, 0.9326, 0.6712], ["Sr", 0.3213, 0.3095, 0.9361], ["O", 0.1883, 0.868, 0.5915], ["Sr", 0.0551, 0.0863, 0.8368], ["Si", 0.3129, 0.9807, 0.9523], ["Si", 0.5696, 0.0249, 0.7329], ["O", 0.4613, 0.9823, 0.5955], ["O", 0.4259, 0.2358, 0.8976], ["Si", 0.0011, 0.1701, 0.6087], ["O", 0.7751, 0.3105, 0.8173], ["O", 0.2162, 0.2333, 0.8695], ["N", 0.3523, 0.1581, 0.5954], ["Si", 0.6067, 0.9537, 0.7833], ["Sr", 0.0443, 0.7173, 0.6282], ["N", 0.7303, 0.0062, 0.8075], ["Sr", 0.6867, 0.4369, 0.7921], ["Sr", 0.6788, 0.6372, 0.6277], ["O", 0.3767, 0.7062, 0.6492], ["O", 0.0738, 0.5222, 0.7822], ["Sr", 0.769, 0.8005, 0.7872], ["N", 0.5216, 0.5345, 0.9627], ["N", 0.8275, 0.6781, 0.9608], ["Si", 0.3246, 0.9965, 0.6057], ["Si", 0.5181, 0.5232, 0.8364], ["O", 0.0285, 0.4823, 0.9647], ["Sr", 0.8997, 0.2474, 0.7843], ["Si", 0.2758, 0.74, 0.7286], ["Si", 0.0187, 0.3409, 0.9513], ["O", 0.6577, 0.3858, 0.9605], ["O", 0.6399, 0.8308, 0.9654], ["Si", 0.8505, 0.2821, 0.8427], ["O", 0.0562, 0.3794, 0.9207], ["N", 0.4016, 0.4639, 0.8948], ["Si", 0.3818, 0.3253, 0.8758], ["O", 0.9488, 0.8214, 0.8755], ["O", 0.4654, 0.9954, 0.9625], ["Sr", 0.1392, 0.411, 0.8726], ["O", 0.8935, 0.609, 0.766], ["O", 0.642, 0.3342, 0.5944], ["N", 0.6753, 0.4122, 0.678], ["O", 0.0075, 0.0326, 0.5968], ["Si", 0.8125, 0.8398, 0.8787], ["O", 0.227, 0.0058, 0.8221], ["O", 0.429, 0.8717, 0.7351], ["O", 0.8066, 0.9298, 0.8528], ["Sr", 0.0647, 0.8439, 0.7117], ["Si", 0.4919, 0.3127, 0.6045], ["Sr", 0.9948, 0.8581, 0.9284], ["Si", 0.6773, 0.5393, 0.9518], ["Sr", 0.3045, 0.5707, 0.6113], ["O", 0.5363, 0.7864, 0.7797], ["Si", 0.5582, 0.5956, 0.9019], ["O", 0.8243, 0.9173, 0.9066], ["O", 0.2343, 0.771, 0.6996], ["Sr", 0.6475, 0.9839, 0.6216], ["Sr", 0.8525, 0.3697, 0.6217], ["Sr", 0.8083, 0.9648, 0.7182], ["Sr", 0.1994, 0.6679, 0.9326], ["Si", 0.1057, 0.2129, 0.7021], ["O", 0.4795, 0.9974, 0.7882], ["O", 0.836, 0.7813, 0.7391], ["N", 0.1704, 0.8325, 0.9632], ["O", 0.4972, 0.3236, 0.6369], ["Si", 0.1486, 0.9404, 0.7943], ["O", 0.9809, 0.2254, 0.7161], ["O", 0.8456, 0.6551, 0.5979], ["N", 0.9598, 0.5034, 0.6642], ["Si", 0.5659, 0.2676, 0.6612], ["O", 0.6358, 0.1778, 0.6491], ["O", 0.0505, 0.0477, 0.6983], ["Sr", 0.4962, 0.1326, 0.8318]]}, "definitions": "The barrier for holes is the channel's valence edge less the insulator's, and that for electrons is the insulator's conduction edge less the channel's. By our own rule, the glass's valence edge passes over one filled level for every 20 anions, which in oxides usually puts it 0.2 to 0.7 eV under the highest, and with nitrogen can put it further. Its conduction edge passes over up to as many empty levels that are spread over fewer than ten atoms.", "notes_on_the_results": {"known_limit": "Against 12 measured cases on GaN and SiC, ten of this method's conduction edges were within about 0.8 eV, as often high as low. MgO's was about 3 eV too low, and that of an oxide of Al and Ti 1.5 eV too high. So a change in the barrier for electrons between insulators was no better than predicting none. "}, "run_times": ["r²SCAN and HSE06 on the channel's crystal (4 atoms): 11 s on 16 vCPUs (Intel Xeon).", "melt, quench and vibrations of the glass with PET-MAD, 6 runs (109 atoms): 3,058 to 3,167 s each on 4 vCPUs (AMD EPYC).", "r²SCAN relaxation of the glass in the DFT code, 6 runs (109 atoms): 121 to 418 s each on 16 vCPUs (AMD EPYC, Intel Xeon).", "levels of the glass in the DFT code, once with HSE06 and twice with dielectric-dependent PBE0, 6 runs (109 atoms): 290 to 366 s each on 16 vCPUs (Intel Xeon).", "melt and quench of the insulator on the channel with PET-MAD, 10 runs (294 atoms): 834 to 1,782 s each on 16 vCPUs (AMD EPYC, Intel Xeon).", "r²SCAN relaxation of the stack in the DFT code, 10 runs (384 atoms): 383 to 1,456 s each on 16 vCPUs (Intel Xeon)."]}